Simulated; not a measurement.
{"series": "Guests in place of Si at the coincidence interface of Si-terminated CoSi2(111) with bcc Ta(110)", "what_changes": "the guest", "about": "These values are gathered from the members' own records, and the series may have further members that aren't given here. A pair of members is compared in the methods that have both. The methods disagree on it if two put it in opposite orders, each by more than any stated margin, and it's otherwise too close to tell if one is within that margin. Signs are counted likewise. A percentage is null where the mean size is within the margin. Agreement between methods doesn't show that they're right.", "quantities": [{"quantity": "segregation energy, in eV: the guest's lowest form at the interface less its lowest in the bulk, so negative where it's bound", "methods_and_checks": [{"for": ["B in place of Si", "C in place of Si", "Al in place of Si", "P in place of Si", "S in place of Si", "Cu in place of Si", "As in place of Si", "Sb in place of Si"], "about": "r²SCAN relaxations, from a learned potential's search, with the other methods as single points on those structures, scaled to their own lattices. They're at 0 K, with one guest in a small periodic cell. A guest is kept to its named sort of site, in the bulk too, though it may prefer another. In our tests on 6 cases at interfaces, twice the area moved the lowest segregation energy by 0.04 eV on average (8% of the mean size, and at most 0.11 eV), and the change in the work of separation by 0.07 eV on average (8% of the mean size, and at most 0.18 eV). Harder searches on other potentials found a form over 0.05 eV lower, in the bulk or at the interface, in none of 20 random cases, and on the faces in 4 of 20. None of those tests had a compound wire or SiO2. Too few measurements could be compared to pass or fail our segregation energies at interfaces. Against the only one, a loosely measured enthalpy at Al's interface with Al₂O₃, r²SCAN bound the guest too weakly, by 57% of the measured size."}, {"for": ["Cl in place of Si"], "about": "r²SCAN relaxations, from a learned potential's search, with the other methods as single points on those structures, scaled to their own lattices. They're at 0 K, with one guest in a small periodic cell. A guest is kept to its named sort of site, in the bulk too, though it may prefer another. In our tests on 6 cases at interfaces, twice the area moved the lowest segregation energy by 0.04 eV on average (8% of the mean size, and at most 0.11 eV), and the change in the work of separation by 0.07 eV on average (8% of the mean size, and at most 0.18 eV). Harder searches on other potentials found a form over 0.05 eV lower, in the bulk or at the interface, in none of 20 random cases, and on the faces in 4 of 20. None of those tests had a compound wire or SiO2. The perfect crystal's energy, from which a segregation energy counts, is corrected to a cell of 324 sites, by r²SCAN's change there, in every method. Too few measurements could be compared to pass or fail our segregation energies at interfaces. Against the only one, a loosely measured enthalpy at Al's interface with Al₂O₃, r²SCAN bound the guest too weakly, by 57% of the measured size."}, {"for": ["Co in place of Si"], "about": "r²SCAN relaxations, from a learned potential's search, with the other methods as single points on those structures, scaled to their own lattices. They're at 0 K, with one guest in a small periodic cell. A guest is kept to its named sort of site, in the bulk too, though it may prefer another. In our tests on 6 cases at interfaces, twice the area moved the lowest segregation energy by 0.04 eV on average (8% of the mean size, and at most 0.11 eV), and the change in the work of separation by 0.07 eV on average (8% of the mean size, and at most 0.18 eV). Harder searches on other potentials found a form over 0.05 eV lower, in the bulk or at the interface, in none of 20 random cases, and on the faces in 4 of 20. None of those tests had a compound wire or SiO2. Too few measurements could be compared to pass or fail our segregation energies at interfaces. Against the only one, a loosely measured enthalpy at Al's interface with Al₂O₃, r²SCAN bound the guest too weakly, by 57% of the measured size."}], "members": [{"member": "B in place of Si", "r²SCAN": -1.45, "PBEsol": -1.34, "RPBE": -1.2}, {"member": "C in place of Si", "r²SCAN": -2.09, "PBEsol": -1.96, "RPBE": -1.82}, {"member": "Al in place of Si", "r²SCAN": -0.35, "PBEsol": -0.34, "RPBE": -0.31}, {"member": "P in place of Si", "r²SCAN": -0.6, "PBEsol": -0.56, "RPBE": -0.55}, {"member": "S in place of Si", "r²SCAN": -0.95, "PBEsol": -0.91, "RPBE": -0.84}, {"member": "Cl in place of Si", "r²SCAN": -0.89, "PBEsol": -0.82, "RPBE": -0.64}, {"member": "Co in place of Si", "r²SCAN": -0.87, "PBEsol": -1.32, "RPBE": -1.02}, {"member": "Cu in place of Si", "r²SCAN": -0.7, "PBEsol": -0.78, "RPBE": -0.7}, {"member": "As in place of Si", "r²SCAN": -0.34, "PBEsol": -0.33, "RPBE": -0.31}, {"member": "Sb in place of Si", "r²SCAN": 0.05, "PBEsol": -0.05, "RPBE": -0.01}], "agreement": {"margin": 0.05, "PBEsol against r²SCAN": {"on_each_member's_sign": {"agree": 9, "disagree": 0, "too_close_to_tell": 1}, "on_each_pair's_order": {"agree": 40, "disagree": 1, "too_close_to_tell": 4}, "mean_difference": -0.022, "mean_absolute_difference_as_percent_of_the_mean_size": 12.5, "mean_absolute_difference_in_changes_between_members_as_percent_of_their_mean_size": 24.3}, "RPBE against r²SCAN": {"on_each_member's_sign": {"agree": 9, "disagree": 0, "too_close_to_tell": 1}, "on_each_pair's_order": {"agree": 41, "disagree": 2, "too_close_to_tell": 2}, "mean_difference": 0.079, "mean_absolute_difference_as_percent_of_the_mean_size": 14.6, "mean_absolute_difference_in_changes_between_members_as_percent_of_their_mean_size": 24.0}}}, {"quantity": "change in the ideal work of separation, in eV for each guest, when the interface is parted into two free faces, with the guest on the face of the wire", "methods_and_checks": [{"for": ["B in place of Si", "C in place of Si", "Al in place of Si", "S in place of Si", "Cl in place of Si", "Cu in place of Si", "As in place of Si", "Sb in place of Si"], "about": "r²SCAN relaxations, from a learned potential's search, with the other methods as single points on those structures, scaled to their own lattices. They're at 0 K, with one guest in a small periodic cell. A guest is kept to its named sort of site, in the bulk too, though it may prefer another. In our tests on 6 cases at interfaces, twice the area moved the lowest segregation energy by 0.04 eV on average (8% of the mean size, and at most 0.11 eV), and the change in the work of separation by 0.07 eV on average (8% of the mean size, and at most 0.18 eV). Harder searches on other potentials found a form over 0.05 eV lower, in the bulk or at the interface, in none of 20 random cases, and on the faces in 4 of 20. None of those tests had a compound wire or SiO2. This sort missed its lab check, of the sign of a guest's effect on adhesion. With the guest in the lowest form that counted on either face, r²SCAN (in some cases r²SCAN+rVV10) had the right sign in 12 of 13 cases where it lowers a measured adhesion, and in 6 of 11 where it raises one (3 of 11 before we found values on oxides' faces unsound, and stopped counting them). With the guest kept on the wire's face those were 9 of 13 and 9 of 11. Most of the measurements are loose, and a bare face can be far more reactive than a real one."}, {"for": ["Co in place of Si"], "about": "r²SCAN relaxations, from a learned potential's search, with the other methods as single points on those structures, scaled to their own lattices. They're at 0 K, with one guest in a small periodic cell. A guest is kept to its named sort of site, in the bulk too, though it may prefer another. In our tests on 6 cases at interfaces, twice the area moved the lowest segregation energy by 0.04 eV on average (8% of the mean size, and at most 0.11 eV), and the change in the work of separation by 0.07 eV on average (8% of the mean size, and at most 0.18 eV). Harder searches on other potentials found a form over 0.05 eV lower, in the bulk or at the interface, in none of 20 random cases, and on the faces in 4 of 20. None of those tests had a compound wire or SiO2. This sort missed its lab check, of the sign of a guest's effect on adhesion. With the guest in the lowest form that counted on either face, r²SCAN (in some cases r²SCAN+rVV10) had the right sign in 12 of 13 cases where it lowers a measured adhesion, and in 6 of 11 where it raises one (3 of 11 before we found values on oxides' faces unsound, and stopped counting them). With the guest kept on the wire's face those were 9 of 13 and 9 of 11. Most of the measurements are loose, and a bare face can be far more reactive than a real one."}], "members": [{"member": "B in place of Si", "note": "The clean CoSi2 parts more easily within itself, so this isn't where the joint would break, and its own atoms may also gain by staying on the other face.", "r²SCAN": 0.62, "PBEsol": 0.64, "RPBE": 0.56}, {"member": "C in place of Si", "note": "The clean CoSi2 parts more easily within itself, so this isn't where the joint would break, and its own atoms may also gain by staying on the other face.", "r²SCAN": 1.01, "PBEsol": 1.05, "RPBE": 0.9}, {"member": "Al in place of Si", "note": "The clean CoSi2 parts more easily within itself, so this isn't where the joint would break, and its own atoms may also gain by staying on the other face.", "r²SCAN": 0.29, "PBEsol": 0.29, "RPBE": 0.26}, {"member": "S in place of Si", "note": "The clean CoSi2 parts more easily within itself, so this isn't where the joint would break, and its own atoms may also gain by staying on the other face.", "r²SCAN": -1.08, "PBEsol": -0.93, "RPBE": -1.09}, {"member": "Cl in place of Si", "note": "The clean CoSi2 parts more easily within itself, so this isn't where the joint would break, and its own atoms may also gain by staying on the other face.", "r²SCAN": -2.65, "PBEsol": -2.24, "RPBE": -2.62}, {"member": "Co in place of Si", "note": "The clean CoSi2 parts more easily within itself, so this isn't where the joint would break, and its own atoms may also gain by staying on the other face.", "r²SCAN": -0.12, "PBEsol": 0.01, "RPBE": -0.12}, {"member": "Cu in place of Si", "note": "The clean CoSi2 parts more easily within itself, so this isn't where the joint would break, and its own atoms may also gain by staying on the other face.", "r²SCAN": 0.04, "PBEsol": 0.38, "RPBE": 0.13}, {"member": "As in place of Si", "note": "The clean CoSi2 parts more easily within itself, so this isn't where the joint would break, and its own atoms may also gain by staying on the other face.", "r²SCAN": -1.17, "PBEsol": -1.06, "RPBE": -1.13}, {"member": "Sb in place of Si", "note": "The clean CoSi2 parts more easily within itself, so this isn't where the joint would break, and its own atoms may also gain by staying on the other face.", "r²SCAN": -2.47, "PBEsol": -2.24, "RPBE": -2.25}], "agreement": {"margin": 0.05, "PBEsol against r²SCAN": {"on_each_member's_sign": {"agree": 7, "disagree": 0, "too_close_to_tell": 2}, "on_each_pair's_order": {"agree": 34, "disagree": 1, "too_close_to_tell": 1}, "mean_difference": 0.159, "mean_absolute_difference_as_percent_of_the_mean_size": 15.1, "mean_absolute_difference_in_changes_between_members_as_percent_of_their_mean_size": 10.8}, "RPBE against r²SCAN": {"on_each_member's_sign": {"agree": 8, "disagree": 0, "too_close_to_tell": 1}, "on_each_pair's_order": {"agree": 35, "disagree": 0, "too_close_to_tell": 1}, "mean_difference": 0.0189, "mean_absolute_difference_as_percent_of_the_mean_size": 6.2, "mean_absolute_difference_in_changes_between_members_as_percent_of_their_mean_size": 7.0}}}, {"quantity": "change in the ideal work of separation, in eV for each guest, when the interface is parted into two free faces, with the guest on the face of the other material", "methods_and_checks": ["r²SCAN relaxations, from a learned potential's search, with the other methods as single points on those structures, scaled to their own lattices. They're at 0 K, with one guest in a small periodic cell. A guest is kept to its named sort of site, in the bulk too, though it may prefer another. In our tests on 6 cases at interfaces, twice the area moved the lowest segregation energy by 0.04 eV on average (8% of the mean size, and at most 0.11 eV), and the change in the work of separation by 0.07 eV on average (8% of the mean size, and at most 0.18 eV). Harder searches on other potentials found a form over 0.05 eV lower, in the bulk or at the interface, in none of 20 random cases, and on the faces in 4 of 20. None of those tests had a compound wire or SiO2. This sort missed its lab check, of the sign of a guest's effect on adhesion. With the guest in the lowest form that counted on either face, r²SCAN (in some cases r²SCAN+rVV10) had the right sign in 12 of 13 cases where it lowers a measured adhesion, and in 6 of 11 where it raises one (3 of 11 before we found values on oxides' faces unsound, and stopped counting them). With the guest kept on the wire's face those were 9 of 13 and 9 of 11. Most of the measurements are loose, and a bare face can be far more reactive than a real one."], "members": [{"member": "B in place of Si", "note": "The clean CoSi2 parts more easily within itself, so this isn't where the joint would break, and its own atoms may also gain by staying on the other face.", "r²SCAN": 0.88, "PBEsol": 1.14, "RPBE": 0.6}, {"member": "C in place of Si", "note": "The clean CoSi2 parts more easily within itself, so this isn't where the joint would break, and its own atoms may also gain by staying on the other face.", "r²SCAN": -1.02, "PBEsol": -0.64, "RPBE": -1.16}, {"member": "S in place of Si", "note": "The clean CoSi2 parts more easily within itself, so this isn't where the joint would break, and its own atoms may also gain by staying on the other face.", "r²SCAN": -2.19, "PBEsol": -1.7, "RPBE": -2.32}, {"member": "Cl in place of Si", "note": "The clean CoSi2 parts more easily within itself, so this isn't where the joint would break, and its own atoms may also gain by staying on the other face.", "r²SCAN": -3.88, "PBEsol": -3.33, "RPBE": -3.88}, {"member": "As in place of Si", "note": "The clean CoSi2 parts more easily within itself, so this isn't where the joint would break, and its own atoms may also gain by staying on the other face.", "r²SCAN": -1.28, "PBEsol": -0.84, "RPBE": -1.4}, {"member": "Sb in place of Si", "note": "The clean CoSi2 parts more easily within itself, so this isn't where the joint would break, and its own atoms may also gain by staying on the other face.", "r²SCAN": -2.26, "PBEsol": -1.73, "RPBE": -2.24}], "agreement": {"margin": 0.05, "all methods": {"on_each_member's_sign": {"agree": 6, "disagree": 0}, "on_each_pair's_order": {"agree": 14, "disagree": 1}}, "PBEsol against r²SCAN": {"on_each_member's_sign": {"agree": 6, "disagree": 0}, "on_each_pair's_order": {"agree": 14, "disagree": 0, "too_close_to_tell": 1}, "mean_difference": 0.442, "mean_absolute_difference_as_percent_of_the_mean_size": 23.0, "mean_absolute_difference_in_changes_between_members_as_percent_of_their_mean_size": 6.9}, "RPBE against r²SCAN": {"on_each_member's_sign": {"agree": 6, "disagree": 0}, "on_each_pair's_order": {"agree": 14, "disagree": 1}, "mean_difference": -0.108, "mean_absolute_difference_as_percent_of_the_mean_size": 6.0, "mean_absolute_difference_in_changes_between_members_as_percent_of_their_mean_size": 6.8}}}]}